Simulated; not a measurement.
{"subject": "Segregation of S in place of Mo to the coincidence interface of tetragonal MoSi2(110) with Ta-terminated WC-type TaN(0001)", "series": ["Guests in place of Mo at the coincidence interface of tetragonal MoSi2(110) with Ta-terminated WC-type TaN(0001), in which the guest changes", "S in place of Mo at the interfaces of MoSi2 (C11b), in which the other material or the faces that meet changes"], "method": "Plane-wave PAW r²SCAN in our DFT code, at a cutoff of 510 eV, with no spin–orbit coupling, zero-point energy or entropy. The periodic cell has 135 sites and one guest for every 0.71 nm² of the interface, 9.0 Å from its images. Its size is fixed, and its second interface, whose atoms are held, is 13.6 Å away across the MoSi2. The learned potential PET-MAD proposed forms at the interface from 45 starts. r²SCAN relaxed 8 of those forms, mostly the likeliest to be lowest. The perfect crystal, in a cell of 81 sites, was searched likewise. Throughout, the perfect crystal included, the guest replaces one Mo atom. It may prefer another sort of site, which isn't compared here. A guest beside a vacancy wasn't tried, and a large one may lie lower there. Nor was it tried on the sites of the TaN or inside that, where it may lie lower. Relaxations ran to 0.015 eV/Å, looser than the program's default, on 6 k-points with a Gaussian smearing of 0.25 eV. Each energy is a single point on 34 k-points, at a smearing of 0.15 eV, with a search for lower electronic states, extrapolated to no smearing. In those the program solves a few k-points and interpolates to the rest, which isn't its default, and the search's trials take a coarser mesh. The other cells' meshes are about as dense. The other methods are such single points on r²SCAN's lowest structures, scaled to their own volume of MoSi2: PBEsol (480 eV, lengths × 0.9978) and RPBE (480 eV, lengths × 1.0101). Neighbours are an element's atoms up to 1.25 times as far as its nearest. A segregation energy is a form's energy less that of the guest's lowest form in the perfect crystal, so a negative one means that the interface binds it. The perfect crystal's lowest form was also relaxed in r²SCAN in a cell of 432 sites. That changes its lowest energy by +0.00 eV in r²SCAN, +0.01 eV in PBEsol and +0.01 eV in RPBE, and the segregation energies count from there. Whether the guest would dissolve or precipitate isn't tested.", "known_errors": "In our tests on 6 cases at interfaces, twice the area moved the lowest segregation energy by 0.04 eV on average (8% of the mean size, and at most 0.11 eV), and the change in the work of separation by 0.07 eV on average (8% of the mean size, and at most 0.18 eV). Harder searches on other potentials found a form over 0.05 eV lower, in the bulk or at the interface, in none of 20 random cases, and on the faces in 4 of 20. None of those tests had a compound wire or SiO2. In MoSi2 and WSi2 a defect's energy can converge slowly with the cell's size. So a weak binding's sign may differ at a lower coverage. ", "lab_check": "Too few measurements could be compared to pass or fail our segregation energies at interfaces. Against the only one, a loosely measured enthalpy at Al's interface with Al₂O₃, r²SCAN bound the guest too weakly, by 57% of the measured size.", "clean_interface": {"method": "r²SCAN", "surface_cells_of_wire_and_partner": [4, 9], "angle_between_their_shortest_lattice_vectors_deg": 0.1, "wire_strain_percent": 0, "partner_principal_strains_percent": [2.8, 2.5], "wire_thickness_A": 13.6, "partner_thickness_A": 11.0, "wire_atoms_in_a_full_layer": 12, "wire_atoms_added_at_the_interface": 0, "wires_outer_layers": [{"atoms": 12, "spacing_from_the_partners_first_layer_A": 2.36}], "pairs_across_the_interface": {"Mo-N": {"shortest_A": 3.85}, "Mo-Ta": {"shortest_A": 2.56, "within_3.89_A": {"pairs_per_nm2": 24.0, "mean_A": 3.26}}, "Si-N": {"shortest_A": 3.72}, "Si-Ta": {"shortest_A": 2.53, "within_3.37_A": {"pairs_per_nm2": 25.4, "mean_A": 2.82}}}, "work_of_separation_J_m2": 4.58, "work_of_parting_one_layer_within_the_wire_J_m2": 3.77, "found_by": "learned potentials' searches over translations and the number of the wire's formula units, with the lowest forms relaxed in r²SCAN. The orientation and termination were chosen, and the interface was kept sharp."}, "in_the_perfect_crystal": [{"form": "in place of Mo", "r²SCAN": {"site_without_the_guest": {"neighbours": "10 Si at a mean 2.60 Å and 4 Mo at a mean 3.20 Å", "Voronoi_volume_A3": 13.3}, "guest_off_that_site_A": 0.84, "guest_to_neighbours_A": {"Si": [2.08, 2.38, 2.38, 2.38, 2.39]}, "guest_Voronoi_volume_A3": 13.6, "largest_move_of_the_host_A": 0.3, "guest_Bader_charge_e": -1.58}}], "at_the_interface": [{"form": "in place of Mo, 0.6 Å from the plane (the roomiest site)", "such_places_per_nm2": 1.41, "r²SCAN": {"site_without_the_guest": {"neighbours": "8 Si at a mean 2.63 Å, 1 Ta at a mean 2.56 Å and 2 Mo at a mean 3.19 Å", "Voronoi_volume_A3": 14.4}, "guest_off_that_site_A": 1.21, "guest_to_neighbours_A": {"Si": [2.15, 2.51, 2.58], "Ta": [2.31, 2.65, 2.68]}, "guest_Voronoi_volume_A3": 14.9, "largest_move_of_the_host_A": 0.55, "guest_Bader_charge_e": -1.36, "segregation_energy_eV": -3.5}}, {"form": "in place of Mo, 0.4 Å from the plane", "such_places_per_nm2": 1.41, "r²SCAN": {"site_without_the_guest": {"neighbours": "8 Si at a mean 2.61 Å, 3 Ta at a mean 3.04 Å and 2 Mo at a mean 3.20 Å", "Voronoi_volume_A3": 14.2}, "guest_off_that_site_A": 1.14, "guest_to_neighbours_A": {"Si": [2.28, 2.44], "Ta": [2.32, 2.37, 2.49], "N": [3.04]}, "guest_Voronoi_volume_A3": 14.9, "largest_move_of_the_host_A": 0.3, "guest_Bader_charge_e": -1.35, "segregation_energy_eV": -2.87}}, {"form": "in place of Mo, 0.5 Å from the plane", "such_places_per_nm2": 1.41, "r²SCAN": {"site_without_the_guest": {"neighbours": "8 Si at a mean 2.61 Å, 3 Ta at a mean 3.01 Å and 2 Mo at a mean 3.20 Å", "Voronoi_volume_A3": 14.2}, "guest_off_that_site_A": 0.96, "guest_to_neighbours_A": {"Si": [2.35, 2.43, 2.75], "Ta": [2.41, 2.44, 2.48], "N": [3.14]}, "guest_Voronoi_volume_A3": 14.8, "largest_move_of_the_host_A": 0.33, "guest_Bader_charge_e": -1.32, "segregation_energy_eV": -2.26}}, {"form": "in place of Mo, 0.4 Å from the plane", "such_places_per_nm2": 1.41, "r²SCAN": {"site_without_the_guest": {"neighbours": "8 Si at a mean 2.59 Å, 3 Ta at a mean 3.07 Å and 2 Mo at a mean 3.17 Å", "Voronoi_volume_A3": 14.2}, "guest_off_that_site_A": 1.13, "guest_to_neighbours_A": {"Si": [2.21, 2.44], "Ta": [2.34, 2.39, 2.53]}, "guest_Voronoi_volume_A3": 14.7, "largest_move_of_the_host_A": 0.27, "guest_Bader_charge_e": -1.4, "segregation_energy_eV": -2.15}}], "lowest_form": {"segregation_energy_eV": {"r²SCAN": -3.5, "PBEsol": -3.18, "RPBE": -3.05}, "agreement": "The methods agree on the sign. In r²SCAN, PBEsol and RPBE the interface binds the guest. They span 0.45 eV, or 13% of the largest.", "second_code": "On the same structures and the relaxations' k-points, VASP's r²SCAN differs from our DFT code's by +0.003 eV, or 0.1% of the value."}, "cohesion": {"method": "The cell is parted between its two materials by 13 Å of vacuum, with a dipole correction, and relaxed. The change in the work of separation is the guest's energy on the faces less that in its lowest form at the interface (Rice and Wang's measure), so a positive one strengthens it and a negative one embrittles it. This is ideal brittle parting, with no plasticity, and it matters only as far as the guest gathers there. r²SCAN relaxed 2 of the potential's forms on the faces. The two materials stay joined at the cell's second interface.", "lab_check": "This sort missed its lab check, of the sign of a guest's effect on adhesion. With the guest in the lowest form that counted on either face, r²SCAN (in some cases r²SCAN+rVV10) had the right sign in 12 of 13 cases where it lowers a measured adhesion, and in 6 of 11 where it raises one (3 of 11 before we found values on oxides' faces unsound, and stopped counting them). With the guest kept on the wire's face those were 9 of 13 and 9 of 11. Most of the measurements are loose, and a bare face can be far more reactive than a real one.", "doubts": ["Some of these results are doubtful; see the notes after them."], "with_the_guest_on_the_face_of_the_wire": {"form": "1.7 Å beyond the outermost plane of the face of MoSi2, with one Mo site left empty 3.1 Å away", "r²SCAN": {"site_without_the_guest": {"neighbours": "8 Si at a mean 2.58 Å and 2 Mo at a mean 3.15 Å"}, "guest_off_that_site_A": 3.15, "guest_to_neighbours_A": {"Si": [2.2, 2.2], "Mo": [2.65]}, "largest_move_of_the_host_A": 0.12, "guest_Bader_charge_e": -1.29, "change_in_work_function_eV": 0.39, "segregation_energy_eV": -6.51}, "change_in_work_of_separation_eV_per_guest": {"r²SCAN": -3.01, "PBEsol": -2.75, "RPBE": -2.96}, "at_this_coverage": {"r²SCAN": {"J_m2": -0.68, "percent_of_the_clean_work": -14.9}}, "agreement": "The methods agree on the sign. In r²SCAN, PBEsol and RPBE it lowers the work of this parting, which isn't the easiest. They span 0.26 eV, or 9% of the largest."}, "with_the_guest_on_the_face_of_the_other_material": {"form": "1.7 Å beyond the outermost plane of the face of TaN, with one Mo site left empty on the other face", "r²SCAN": {"site_without_the_guest": {"neighbours": "8 Si at a mean 2.58 Å and 2 Mo at a mean 3.15 Å"}, "guest_to_neighbours_A": {"Ta": [2.47, 2.47, 2.47], "N": [3.14]}, "largest_move_of_the_host_A": 0.06, "guest_Bader_charge_e": -1.06, "change_in_work_function_eV": 0.05, "segregation_energy_eV": -8.28}, "change_in_work_of_separation_eV_per_guest": {"r²SCAN": -4.78, "PBEsol": -4.47, "RPBE": -4.59}, "at_this_coverage": {"r²SCAN": {"J_m2": -1.08, "percent_of_the_clean_work": -23.6}}, "agreement": "The methods agree on the sign. In r²SCAN, PBEsol and RPBE it lowers the work of separation of the interface. They span 0.31 eV, or 6% of the largest."}, "notes_on_the_results": {"doubts": ["In r²SCAN, on the faces, the cell without the guest is magnetic, which may be an artefact.", "The clean MoSi2 parts more easily within itself, so this isn't where the joint would break, and its own atoms may also gain by staying on the other face."]}}, "structure": {"about": "The lowest form at the interface, relaxed in r²SCAN, in Å, from the guest outwards. The interface is normal to z.", "cell": [[9.035, 0.0, 0.0], [4.496, 7.837, 0.0], [-0.118, 0.205, 24.664]], "atoms": "S 0.00 0.00 0.00; Si 1.83 1.08 -0.32; Ta -1.19 -0.74 1.84; Si 1.49 -1.96 -0.48; Si -1.01 2.32 -0.47; Ta 0.36 1.93 1.77; Ta 1.88 -0.68 1.78; Si 0.13 0.15 -2.93; Si -0.93 -3.07 -0.46; N 0.44 0.21 3.25; Si -3.17 0.79 -0.46; Si -2.01 -1.09 -2.54; Ta -2.52 1.99 1.81; Si -3.19 -1.82 -0.42; Mo 3.63 -0.51 -0.62; Mo 0.18 -2.42 -2.82; Ta 0.51 -3.23 1.81; Mo 1.33 3.44 -0.62; Mo -2.08 1.47 -2.82; Si 2.42 -1.11 -2.81; Si 0.18 2.76 -2.82; Mo 2.42 1.47 -2.84; N -2.56 0.22 3.26; N -1.04 -2.40 3.26; Ta 3.47 1.99 1.69; N -1.04 2.83 3.23; Si 3.73 2.21 -0.89; N 1.98 -2.38 3.22; Ta -4.07 -0.63 1.82; Ta -2.56 -3.25 1.82; N 1.95 2.83 3.20; N 3.46 0.22 3.20; Ta -1.04 -0.66 4.67; Ta 0.46 1.95 4.64; Ta 1.97 -0.66 4.64; Si -2.07 -3.72 -2.86; Si -4.32 0.16 -2.86; Mo -0.96 -0.45 -5.13; Si 1.30 0.86 -5.14; Si 1.29 -1.76 -5.11; Si -0.98 2.15 -5.11; Ta -2.55 1.96 4.64; Ta 0.48 -3.27 4.65; Mo -4.30 -2.42 -2.87; N -4.05 -2.39 3.24; Si -0.95 -3.04 -5.10; Si -3.20 0.85 -5.11; Ta 3.47 1.95 4.62; N 0.48 0.20 6.09; Ta -4.06 -0.66 4.66; Mo 3.55 -0.45 -5.11; Si 4.73 2.81 -2.95; Ta -2.54 -3.28 4.66; Si -3.21 -1.76 -5.11; Mo 1.29 3.46 -5.11; Si -5.43 -3.11 -0.85; N 4.98 2.84 3.22; Si 3.52 2.15 -5.13; Ta -5.50 -3.22 1.67; N -2.54 0.20 6.08; N -1.03 -2.41 6.09; N -1.04 2.82 6.07; Mo 5.82 3.42 -0.64; N 1.99 -2.41 6.08; N 1.97 2.81 6.08; N 3.48 0.20 6.07; Si 0.13 0.21 -7.38; Ta -1.02 -0.68 7.53; N -4.04 -2.42 6.09; Mo 0.16 -2.40 -7.37; Si -2.10 -1.07 -7.40; Ta 0.48 1.93 7.52; Ta 2.00 -0.68 7.53; Mo -2.12 1.53 -7.39; Si 2.43 -1.07 -7.37; Si 0.15 2.84 -7.37; Mo 2.41 1.53 -7.39; Ta -5.54 -3.27 4.63; Si -5.44 -3.05 -5.12; Si -6.60 -3.75 -2.91; Ta -2.54 1.94 7.48; Ta 0.49 -3.28 7.50; N 4.97 2.81 6.06; Ta 3.48 1.94 7.49; Mo 5.81 3.47 -5.12; Si -2.12 -3.71 -7.36; Ta -4.03 -0.68 7.52; Ta -2.52 -3.29 7.54; Si 2.41 -3.71 -7.40; Si 4.66 0.22 -7.37; Mo -4.36 -2.39 -7.38; N 0.50 0.19 8.94; Si 4.68 2.83 -7.40; N -2.52 0.19 8.92; N -1.00 -2.42 8.96; N -1.03 2.78 8.92; N 2.03 -2.43 8.93; N 1.99 2.78 8.96; N 3.51 0.17 8.93; Mo -0.99 -0.42 -9.64; Si 1.26 0.91 -9.66; Si 1.23 -1.74 -9.59; Ta -5.53 -3.29 7.51; Si -1.00 2.19 -9.68; Si -0.96 -3.01 -9.59; N -4.02 -2.43 8.97; Si -3.24 0.90 -9.70; Mo 3.53 -0.40 -9.64; Mo 1.24 3.51 -9.63; Si -3.26 -1.72 -9.66; Ta -0.98 -0.62 10.38; Si 3.52 2.20 -9.67; N 4.95 2.82 8.85; Ta 0.44 1.84 10.41; Ta 2.05 -0.69 10.47; Ta -2.64 2.00 10.27; Ta 0.53 -3.28 10.33; Ta 3.49 1.89 10.32; Ta -3.97 -0.70 10.38; Ta -2.50 -3.33 10.48; Si -5.51 -3.02 -9.66; Mo 5.78 3.50 -9.67; Si 2.35 -1.07 -11.67; Si 0.18 0.19 -12.00; Mo 0.08 -2.36 -11.88; Mo -2.03 1.50 -11.90; Ta -5.51 -3.35 10.38; Si -2.17 -1.11 -11.99; Mo 2.36 1.61 -11.90; Si 0.15 2.97 -11.99; Si -2.09 -3.67 -11.67; Si 2.29 -3.63 -12.02; Si 4.58 0.32 -12.01; Mo -4.44 -2.33 -11.89; Si 4.69 2.86 -12.12"}, "run_times": ["relaxations with the learned potential PET-MAD, which propose the guest's sites, 3 runs (81 to 135 atoms): 57 to 291 s each on 16 vCPUs (AMD EPYC).", "r²SCAN relaxation in our DFT code, 19 runs (81 to 135 atoms): 67 to 949 s each on 8 vCPUs (AMD EPYC, Intel Xeon).", "r²SCAN single point, with a search for lower electronic states, in our DFT code, 4 runs (81 atoms): 222 to 360 s each on 8 vCPUs (AMD EPYC).", "PBEsol stresses of the perfect crystal, for its lattice, in our DFT code (3 atoms): 20 s on 16 vCPUs (AMD EPYC).", "PBEsol single point, with a search for lower electronic states, in our DFT code, 4 runs (81 atoms): 78 to 196 s each on 8 vCPUs (AMD EPYC).", "RPBE stresses of the perfect crystal, for its lattice, in our DFT code (3 atoms): 19 s on 16 vCPUs (AMD EPYC).", "RPBE single point, with a search for lower electronic states, in our DFT code, 4 runs (81 atoms): 99 to 208 s each on 8 vCPUs (AMD EPYC).", "r²SCAN single point, with a search for lower electronic states, in our DFT code (135 atoms): 815 s on 16 vCPUs (AMD EPYC).", "r²SCAN single point, with a search for lower electronic states, in our DFT code, 7 runs (135 atoms): 42 to 166 s each on one H200.", "PBEsol single point, with a search for lower electronic states, in our DFT code, 5 runs (135 atoms): 23 to 97 s each on one H200.", "RPBE single point, with a search for lower electronic states, in our DFT code, 5 runs (135 atoms): 24 to 83 s each on one H200.", "r²SCAN relaxation in our DFT code, in which at least one calculation stopped for want of memory, 2 runs: 716 to 973 s each on 8 vCPUs (AMD EPYC).", "r²SCAN relaxation in our DFT code, 2 runs (135 atoms): 16 to 19 s each on one H200.", "rev-vdW-DF2 stresses of the perfect crystal, for its lattice, in our DFT code (3 atoms): 36 s on 16 vCPUs (Intel Xeon).", "rev-vdW-DF2 single point, with a search for lower electronic states, in our DFT code, 2 runs (81 atoms): 110 to 112 s each on 8 vCPUs (AMD EPYC).", "r²SCAN relaxation in our DFT code (432 atoms): 18 s on one H100.", "r²SCAN single point, with a search for lower electronic states, in our DFT code, 2 runs (432 atoms): 69 to 95 s each on one H100.", "PBEsol single point, with a search for lower electronic states, in our DFT code, 2 runs (432 atoms): 24 to 35 s each on one H100.", "RPBE single point, with a search for lower electronic states, in our DFT code, 2 runs (432 atoms): 24 to 32 s each on one H100.", "rev-vdW-DF2 single point, with a search for lower electronic states, in our DFT code, 2 runs (432 atoms): 26 to 34 s each on one H100."]}